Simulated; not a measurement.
{"formula": "Cr5Se8", "space_group": "C2/m", "property": "relaxed structure and formation energy", "method": {"name": "r²SCAN", "program": "dft", "known_error": "On magnetic metals in our tests, it missed measured formation enthalpies by 0.08 eV per atom and volumes by 2% on average. Its competing phases and elements may have used any of our builds. Put on one zero, their energies agreed within 0.13 meV per atom in nine of ten, but about one magnetic run in fifty ended in another state."}, "notes": ["A learned potential took the relaxation's first steps, and DFT finished it. No distortion of lower symmetry was looked for, except any that an order of spins or orbitals brings, so the crystal may be unstable against one.", "The hull is built from a list of measured and predicted phases of these elements, in the same method. Most of those were relaxed by a learned potential and then loosely by DFT, which in a few left the potential's cell as it was.", "In our tests the cohesive energies of 22 transition metals missed by 0.4 eV per atom on average, and a compound carries its elements' errors in proportion.", "The states at the Fermi level are averaged over about 0.1 eV.", "A label such as Cr1 counts that element's sites, in the structure's order.", "The formation energy is relative to antiferromagnetic bcc Cr and trigonal Se.", "Without a U, r²SCAN can turn an insulating sulfide or selenide with moments into a metal, as r²SCAN did GaV₄S₈ in our tests, though most such metals had no gap in HSE06 either.", "r²SCAN can give a metal moments that are too large, or that the real one lacks, and can choose the wrong order.", "r²SCAN's large moments on Cr made several metals' volumes over 5% too large in our tests."], "values": {"formation_energy_eV_per_atom": -0.788, "energy_above_hull_meV_per_atom": 14, "cohesive_energy_eV_per_atom": 3.68, "band_gap_eV": 0.0, "states_at_fermi_level_per_eV_per_atom": 0.2, "unenhanced_sommerfeld_coefficient_mJ_per_K2_per_mol_of_atoms": 0.47, "density_g_per_cm3": 4.96, "volume_Å3_per_atom": 22.95, "magnetic_order": "ferromagnetic", "kind_of_order_is_decided_in_this_method": true, "net_moment_μB_per_formula_unit": 14.0, "dimensions_of_bonding": 3, "is_polar": false, "nearest_neighbours_Å": {"Cr–Se": 2.46}, "neighbours": {"Cr1 and Cr2": "6 Se at 2.47 to 2.63 Å [CrSe₆ octahedron, angles 86 to 94°]", "Cr3": "6 Se at 2.46 to 2.66 Å [CrSe₆ octahedron, angles 84 to 96°]", "Se1 and Se2": "3 Cr at 2.46 to 2.55 Å", "Se3": "5 Cr (1 at 2.56, 2 at 2.63 and 2 at 2.66 Å)", "Se4": "4 Cr (1 at 2.50, 2 at 2.51 and 1 at 2.60 Å)"}, "shortest_distances_of_other_pairs_Å": {"Cr–Cr": 3.2}, "lowest_mixture_of_other_formulas": [{"formula": "Cr2Se3", "space_group": "R-3", "share_of_atoms": 0.962, "formation_energy_eV_per_atom": -0.834, "structure_is_from": "the Materials Project"}, {"formula": "Se", "share_of_atoms": 0.038}], "energy_above_that_mixture_meV_per_atom": 14}, "structure": {"cell": {"a": 18.849, "b": 3.613, "c": 9.033, "beta": 104.08}, "sites": [["Cr", "2a", 0, 0, 0], ["Cr", "4i", 0.2956, 0, 0.6591], ["Cr", "4i", 0.3436, 0, 0.0245], ["Se", "4i", 0.0862, 0, 0.8221], ["Se", "4i", 0.1698, 0, 0.4964], ["Se", "4i", 0.2379, 0, 0.1569], ["Se", "4i", 0.4248, 0, 0.8437]], "relaxed_in": "r²SCAN", "before_relaxation": {"source": "a calculated one from the Open Quantum Materials Database", "space_group": "C2/m", "cell": {"a": 18.773, "b": 3.607, "c": 8.93, "beta": 103.81}, "sites": [["Cr", "2a", 0, 0, 0], ["Cr", "4i", 0.2954, 0, 0.6582], ["Cr", "4i", 0.3441, 0, 0.0223], ["Se", "4i", 0.087, 0, 0.8219], ["Se", "4i", 0.1686, 0, 0.4976], ["Se", "4i", 0.2387, 0, 0.158], ["Se", "4i", 0.4257, 0, 0.8392]]}}, "notes_on_the_results": {"notes": ["Through its 6 Se, Cr1 shares edges with 6 Cr, and corners with 4 Cr (Cr–Se–Cr 132°). Through its 6 Se, Cr2 shares a face with 1 Cr, edges with 4 Cr, and corners with 6 Cr (Cr–Se–Cr 129 to 132°). Through its 6 Se, Cr3 shares a face with 1 Cr, edges with 6 Cr, and corners with 4 Cr (Cr–Se–Cr 129 to 132°).", "Another structure of this formula, one from the Materials Project in space group C2/m too but with its atoms arranged differently, lies 9 meV per atom below the crystal. That structure has a formation energy of −0.798 eV per atom and 20.5 Å³ per atom, and is listed with 13 atoms in its primitive cell. On its own mesh of k-points, that structure's gap is zero in r²SCAN (a full calculation may find another magnetic order, and a gap that differs by about 1 eV).", "It has no gap, as the valence and conduction bands overlap, by at least 0.68 eV."]}, "run_times": {"relaxation_and_ground_state": ["r²SCAN single point (13 atoms, 40 k-points, spin-polarised): 20 s on 4 vCPUs (Intel Xeon).", "r²SCAN single point, 32 runs: from 10 s (13 atoms, 192 k-points, light settings) to 2.0 min (26 atoms, 96 k-points, spin-polarised, light settings) on 16 vCPUs (AMD EPYC), summing to 18 min.", "r²SCAN relaxation, 3 runs (spin-polarised): from 30 s (13 atoms, 150 k-points, 5 steps) to 42 s (26 atoms, 80 k-points, 5 steps) on 16 vCPUs (AMD EPYC), summing to 1.8 min.", "r²SCAN single point (13 atoms, 40 k-points, spin-polarised): 22 s on 4 vCPUs (Intel Xeon).", "r²SCAN relaxation (13 atoms, 144 k-points, spin-polarised, 5 steps): 30 s on 16 vCPUs (AMD EPYC).", "r²SCAN single point with band energies, 4 runs (13 atoms, 432 k-points, spin-polarised): from 36 s (bands at 11 k-points) to 63 s (bands at 225 k-points) on 16 vCPUs (AMD EPYC), summing to 3.0 min.", "Together these used 6.4 vCPU-hours."]}}